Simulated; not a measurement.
{"formula": "Ba2CuSi2O7", "space_group": "P-42_1m", "property": "core-level shift in X-ray photoemission", "of": {"line": "Si 2p", "reference": "silicon, in space group 227"}, "method": {"name": "r²SCAN without spin–orbit coupling, with a core electron taken out of one atom in a supercell of 48 atoms, and the valence electrons relaxed (ΔSCF). Our own script subtracts the reference crystal's result", "program": "VASP 6.6.1, with our DFT code and pydefect 0.10.1 for a charged supercell's images", "known_error": "Our only tests on magnets were ten lines of Fe, Co, Ni, NiO, Co₃Sn₂S₂, CuBi₂O₄ and VN (to which r²SCAN gives moments), of which divalent Cu's lay 1.5 eV below the measured one, and the others from 0.7 below to 0.4 above, while in ionic oxides without moments most lines were about 1 eV too high."}, "notes": ["The spins were started in the crystal's antiferromagnetic order. The reference, silicon, is calculated with no moments allowed, so any shift includes what the moments themselves do.", "The hole leaves the supercell charged. The screening part includes a correction of +0.69 eV for its periodic images, with the electrons' permittivity of 3.1 to 3.5 that our DFT code gives in PBEsol+U.", "Where Si is bonded to oxygen or fluorine, as here, its line is less sure than usual. In our tests on oxides, a second code's shifts differed from VASP's by 0.3 to 0.5 eV.", "Counted from the valence band's top, as the known error's measurements of such crystals are too, a shift tells as much of that top as of the atom's charge. Counted from the Fermi level, as most spectra are, the line would lie higher by up to that top's real distance from the conduction band. The top is r²SCAN's, whose error differs between kinds of state, so a small shift between two crystals with unlike tops may be the functional's.", "The reference is counted from its valence band's top, so the shift is higher than it would be from its Fermi level, by up to its gap. The reference's hole is corrected for its periodic images, and that is subtracted with it.", "A positive shift is a higher binding energy than the reference's. The initial-state part is from the level's depth in the ground state, and the screening part is positive where the hole is screened less well than in the reference. Satellites, vibrations and surfaces are left out.", "The level's depth is from the crystal's own cell, and the screening part from two runs of the supercell with the same settings, with the hole and without. There the hole's atom is a species of its own, and the others may have softer PAW files.", "The reference was calculated at its measured structure.", "The remaining notes are on the crystal's structure and ground state.", "r²SCAN can choose the wrong magnetic order, or give one to a crystal that really has none."], "caution": "The crystal's structure or ground state is in some doubt; see the notes after the results.", "values": {"binding_energy_from_the_valence_band_top_eV": 99.69, "binding_energy_shift_eV": 0.9, "initial_state_part_eV": -1.14, "screening_part_eV": 2.04, "counted_from": "the valence band's top", "reference_counted_from": "the valence band's top"}, "structure": {"cell": {"a": 8.331, "c": 5.28}, "sites": [["Ba", "4e", 0.1671, 0.6671, 0.4918], ["Cu", "2a", 0, 0, 0], ["Si", "4e", 0.3658, 0.8658, 0.0235], ["O", "2c", 0, 0.5, 0.8716], ["O", "4e", 0.3662, 0.8662, 0.72], ["O", "8f", 0.0788, 0.1974, 0.846]], "relaxed_in": "r²SCAN", "starting_structure": "a measured one from the Crystallography Open Database"}, "ground_state": {"method": "r²SCAN", "program": "our DFT code", "energy_above_hull_meV_per_atom": 25, "magnetic_order": "antiferromagnetic"}, "notes_on_the_results": {"notes": ["The remaining notes are on the crystal's structure and ground state.", "Without a U, the gap in r²SCAN of a compound with moments on an open d shell can be several times too narrow."]}, "run_times": {"this_property": ["Our DFT code, PBEsol+U DFPT permittivity and Born charges with their ground state (24 atoms, 54 k-points, further k-points of its own for the field's response, spin-polarised): 58 s on 16 vCPUs (AMD EPYC).", "pydefect, image-charge correction, 2 runs: 1 to 2 s each on 4 vCPUs.", "Our DFT code, r²SCAN DFPT permittivity and Born charges with their ground state (2 atoms, 9×9×9 k-mesh, further k-points of its own for the field's response): 3 s on 4 vCPUs (AMD EPYC).", "Its runs, timed or not, include those on its reference."]}}